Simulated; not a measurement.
{"formula": "Y3Co2Ni7", "space_group": "R-3m", "property": "magnetic moments under pressure", "method": {"name": "r²SCAN, from cells of slightly less and more volume with the shape and atoms relaxed, at 0 K", "program": "dft", "known_error": "In our tests of r²SCAN on three strongly magnetic metals, the net moment's fall with pressure was within 12% of the measured one in two of them, but three times too small in YFe₂, and in 29 crystals whose d ln m/d ln V was 1 or more, another meta-GGA found no magnetic order in half, and typically differed by a factor of two in the rest."}, "notes": ["The remaining notes are on the crystal's structure and ground state.", "r²SCAN puts the magnetic metals Cr, Fe and Co too low in energy beside many of their compounds, so one that has been made can seem unstable, most of all where that element is among its competing phases.", "r²SCAN can give a metal moments that are too large, or that the real one lacks, and can choose the wrong order."], "caution": "Some of these results are doubtful; see the notes after them.", "structure": {"cell": {"a": 4.946, "c": 24.238}, "sites": [["Y", "3a", 0, 0, 0], ["Y", "6c", 0, 0, 0.1385], ["Co", "6c", 0, 0, 0.3311], ["Ni", "3b", 0, 0, 0.5], ["Ni", "18h", 0.1674, 0.8326, 0.2523]], "relaxed_in": "r²SCAN", "starting_structure": "a calculated one from the Alexandria database"}, "values": {"log_moment_slope_with_log_volume": null, "hydrostatic_bulk_modulus_GPa": 125}, "ground_state": {"method": "r²SCAN", "program": "dft", "energy_above_hull_meV_per_atom": 31, "magnetic_order": "ferromagnetic"}, "notes_on_the_results": {"notes": ["Those differ slightly, which adds to the error of any difference between the runs, and can by itself fail a check.", "With 2% less and more volume (steps of 0.02 in ln V), and the shape and atoms relaxed, in the same magnetic order, the pressure changes by +2.46 and −2.56 GPa, which is a bulk modulus of 125 GPa. Each 1% of volume changes a by 0.35% and c by 0.30%.", "The integral of the spin density's size, which is 0.61 μB per atom, changes by −0.82% when squeezed and by +1.47% when stretched. Those make no single slope, as where the spin state changes. The squeezed side alone gives a d ln m/d ln V of 0.41 and the stretched side 0.74, and neither counts as a result.", "Its elastic constants didn't settle whether the structure is mechanically stable, and these results are for it with its symmetry kept."]}, "run_times": {"this_property": ["r²SCAN relaxation in a fixed cell, 4 runs (12 atoms, 500 k-points, spin-polarised): from 42 s (3 steps) to 1.9 min (4 steps) on 16 vCPUs (Intel Xeon), summing to 4.5 min.", "r²SCAN relaxation in a fixed cell (12 atoms, 500 k-points, spin-polarised, 10 steps): 9.8 min on 16 vCPUs (Intel Xeon).", "Together these used 3.8 vCPU-hours."]}}